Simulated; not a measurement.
{"formula": "EuHfSi2O7", "space_group": "C2", "property": "band gap", "method": {"name": "HSE06, without phonons or spin–orbit coupling, but for the values that name the coupling", "program": "our DFT code", "known_error": "In our tests on three rock-salt chalcogenides of divalent europium, HSE06's gap was 1 to 1.5 eV narrower than the measured one, and we have no test on its other compounds."}, "notes": ["The least direct gap is taken within one spin.", "With divalent europium this gap depends on the code: VASP's is usually about 0.3 eV narrower than our DFT code's.", "That is with the moments along c, and is only an estimate, since a magnet's band edges may be other states in the two methods.", "Coordinates of k are in the reciprocal axes of the conventional cell.", "The remaining notes are on the crystal's structure and ground state.", "r²SCAN can make the volume of a compound of divalent Eu 5% too small.", "r²SCAN puts europium's filled 4f states too high, so the real gap may be much wider than r²SCAN's.", "r²SCAN can choose the wrong magnetic order, or give one to a crystal that really has none."], "caution": "The crystal's structure or ground state is in some doubt; see the notes after the results.", "values": {"band_gap_eV": 2.71, "gap_type": "indirect, but nearly direct", "valence_top_at": "zone-boundary point k = (0, 1, 0.5)", "conduction_bottom_at": "Γ", "least_direct_gap_eV": 2.72, "least_direct_gap_at": "Γ", "band_gap_with_spin_orbit_eV": 2.46}, "structure": {"cell": {"a": 7.002, "b": 8.703, "c": 4.682, "beta": 100.27}, "sites": [["Eu", "2a", 0, 0, 0], ["Hf", "2a", 0, 0.5998, 0], ["Si", "4c", 0.2098, 0.2755, 0.4249], ["O", "2b", 0, 0.2112, 0.5], ["O", "4c", 0.1352, 0.7802, 0.2765], ["O", "4c", 0.1756, 0.4364, 0.2453], ["O", "4c", 0.2223, 0.6424, 0.78]], "relaxed_in": "r²SCAN", "starting_structure": "a calculated one from the Open Quantum Materials Database"}, "ground_state": {"method": "r²SCAN", "program": "our DFT code", "energy_above_hull_meV_per_atom": 17, "band_gap_eV": 0.84, "band_gap_with_spin_orbit_eV": 0.6, "magnetic_order": "ferromagnetic", "kind_of_order_is_decided_in_this_method": false}, "notes_on_the_results": {"notes": ["Both edges belong to the majority spin.", "The gap with spin–orbit coupling is HSE06's, less the 0.25 eV that the coupling takes from the gap in r²SCAN on this structure.", "The remaining notes are on the crystal's structure and ground state.", "The magnetic order is undecided, since the lowest states are too close to rank with confidence.", "The gap depends on the order: in r²SCAN and on the same k-points, another state, with opposed spins and no net moment, has a gap that is 0.09 eV wider."]}, "run_times": {"this_property": ["Our DFT code, HSE06 single point with band energies (11 atoms, 54 k-points, bands at 5 k-points, spin-polarised): 46 s on 16 vCPUs (Intel Xeon)."]}}